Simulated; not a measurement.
{"material": "amorphous Si₇₈Zr₂₂ oxynitride with 18% N", "family": "silicate glasses and oxynitrides", "design": {"base": "Si", "second": "Zr", "second_percent": 22, "third": null, "third_percent": 0, "fourth": null, "fourth_percent": 0, "nitrogen": 18}, "nominal_atomic_percent": {"N": 11.65, "O": 53.07, "Si": 27.51, "Zr": 7.76}, "method": "The learned potential PET-MAD-S 1.6 cooled 6 melts of about 102 atoms (starting temperature 3700 to 4300 K) at 82 to 94 K/ps, with its pressure corrected to DFT's, to 45% of their starting temperature, and then to 300 K in a few ps. r²SCAN+rVV10 then relaxed each glass's atoms and volume at 0 K. Springs kept the hot anions from pairing. So fast a quench leaves more disorder than a real glass has, and the composition may really crystallise or unmix. VASP then calculated the cells in r²SCAN+rVV10 at one k-point, without spin. A cell counts as relaxed if no force is over 0.15 eV/Å. A learned potential proposes how the ions follow a strain or a field, and directions in which it slides are pinned. That can leave one cell's modulus a fifth too high. The moduli are Voigt's averages, an upper bound. Neighbours are counted within 1.32 times the cation's usual distance to its three nearest anions, and their means are over the cations. The mean bond length averages each kind of bond's median. The formation energy is from the elements' crystals and molecules, whose runs had their own cutoff and k-meshes, with no correction. The electrons' responses are plain r²SCAN's. The spectrum is of independent electrons on a finer mesh, with the empty bands raised by HSE06's shift. Tauc's line is fitted where α is 30,000 to 200,000 per cm, and no gap is given where it ends well below the cells' lowest transitions. The index is at 633 nm, from ε∞ in a finite field, with that spectrum's dispersion.", "check_against_measurements": {"summary": "Against measurements on dense films and bulk glasses of oxides and oxynitrides, this method's mean error, and its root-mean-square error in a change, were: density 1% low and 5% (45 cases); Young's modulus 18% low and 21% (29 cases); index 1% high and 3% (34 cases); dielectric constant κ 3% low and 37% (76 cases); Tauc gap 13% low and 23% (31 cases, and 1 with no value). Over amorphous materials of all sorts, they were 1% high and 2% for 50 bond lengths, and 1% high and 13% for 53 coordination numbers. No formation energy or thermal conductivity was compared.", "properties": {"density": {"bar": "met", "least_change_taken_as_resolved": "12%"}, "Young's modulus": {"bar": "missed, with an error in a change of 21% (23% among films), against a bar of 11% and 64% for predicting no change", "least_change_taken_as_resolved": "26%"}, "refractive index": {"bar": "missed, with an error in a change of 4.1% among films, against a bar of 3.5% and 19% for predicting no change", "least_change_taken_as_resolved": "7%"}, "dielectric constant κ": {"bar": "missed, with an error in a change of 37% (45% among films), against a bar of 15% and 90% for predicting no change", "least_change_taken_as_resolved": "57%"}, "Tauc gap": {"bar": "missed, with an error in a change of 23%, against a bar of 9% and 39% for predicting no change", "least_change_taken_as_resolved": "26%"}, "mean bond length": {"bar": "missed, with an error in a change of 2.7% among films, against a bar of 2% and 22% for predicting no change", "least_change_taken_as_resolved": "4%"}, "mean coordination number": {"bar": "missed, with an error in a change of 13% (15% among films), against a bar of 10% and 69% for predicting no change", "least_change_taken_as_resolved": "17%"}}}, "density_g_per_cm3": {"mean": 2.944, "standard_error": 0.06, "cells": 6}, "youngs_modulus_gpa": {"mean": 85.577, "standard_error": 5.145, "cells": 6}, "refractive_index": {"mean": 1.704, "standard_error": 0.012, "cells": 4}, "static_dielectric_constant": {"mean": 6.824, "standard_error": 0.272, "cells": 4}, "tauc_gap_ev": {"mean": 4.448, "standard_error": 0.15, "cells": 4}, "mean_coordination": {"mean": 4.29, "standard_error": 0.033, "cells": 6}, "mean_bond_length_angstrom": {"mean": 1.766, "standard_error": 0.005, "cells": 6}, "formation_energy_ev_per_atom": {"mean": -2.682, "standard_error": 0.005, "cells": 6}, "reuss_lower_bound_on_youngs_modulus_gpa": 78.42, "neighbours": {"N": {"Si": {"number": 2.153, "median_distance_angstrom": 1.715}, "Zr": {"number": 0.847, "median_distance_angstrom": 2.153}}, "O": {"Si": {"number": 1.598, "median_distance_angstrom": 1.628}, "Zr": {"number": 0.595, "median_distance_angstrom": 2.054}}, "Si": {"N": {"number": 0.917, "median_distance_angstrom": 1.715}, "O": {"number": 3.083, "median_distance_angstrom": 1.628}}, "Zr": {"N": {"number": 1.271, "median_distance_angstrom": 2.153}, "O": {"number": 4.042, "median_distance_angstrom": 2.054}}}, "spectrum": {"note": "Near and below the gap it includes the defect states that so fast a quench leaves.", "photon_energy_ev": [3.4, 3.9, 4.4, 4.9, 5.4, 5.9, 6.4, 6.9, 7.4], "epsilon_2": [0.003, 0.01, 0.016, 0.085, 0.317, 0.655, 0.992, 1.413, 1.596]}, "notes_on_the_results": {"remarks": ["HSE06's highest filled and lowest empty levels at Γ, which may be a defect's, lie 4.76, 3.68, 3.47, 4.56 eV apart in the cells. It puts the six levels on each side of the gap 1.03 eV further apart, on average, than r²SCAN does.", "Tauc's line is fitted to the cells' mean r²SCAN spectrum of independent electrons, raised by that much, where α is 30,000 to 200,000 cm⁻¹. α first reaches 10,000 cm⁻¹ at 4.65 eV and 100,000 cm⁻¹ at 5.95 eV.", "The cells' own indices are 1.715, 1.670, 1.728, 1.702, and those cells' mean density is 2.939 g/cm³."]}, "run_times": ["melt and quench on the learned potential PET-MAD-S 1.6 (with VASP's single points, to correct its pressure), 6 runs (102 to 105 atoms): 5,283 to 7,273 s each on 4 vCPUs (AMD EPYC).", "r²SCAN+rVV10 relaxation in VASP, 6 runs (102 to 105 atoms): 260 to 971 s each on 16 vCPUs (AMD EPYC, Intel Xeon).", "r²SCAN response to a field in VASP, 4 runs (102 atoms): 1,572 to 2,580 s each on 16 vCPUs (AMD EPYC).", "r²SCAN+rVV10 force constants in VASP, 4 runs (102 atoms): 551 to 686 s each on 16 vCPUs (AMD EPYC, Intel Xeon).", "r²SCAN+rVV10 elastic constants in VASP, 6 runs (102 to 105 atoms): 635 to 1,206 s each on 16 vCPUs (AMD EPYC, Intel Xeon).", "HSE06 levels in VASP, 4 runs (102 atoms): 174 to 225 s each on 16 vCPUs (AMD EPYC, Intel Xeon).", "r²SCAN optical spectrum in VASP, 4 runs (102 atoms): 395 to 782 s each on 16 vCPUs (AMD EPYC, Intel Xeon).", "r²SCAN response to a field in VASP (again, by damped steps, as the Born charges had missed their sum rule) (102 atoms): 1,278 s on 16 vCPUs (Intel Xeon)."]}